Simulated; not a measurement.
{"series": "on several surfaces: first MeOH dissociates at a bond to H; and in this step the two parts join again and leave", "what_changes": "the surface", "about": "These values are gathered from the members' own records, and the series may have further members that aren't given here. A pair of members is compared in the methods that have both. The methods disagree on it if two put it in opposite orders, each by more than any stated margin, and it's otherwise too close to tell if one is within that margin. Signs are counted likewise. A percentage is null where the mean size is within the margin. Agreement between methods doesn't show that they're right.", "quantities": [{"quantity": "the barrier from the lowest earlier minimum on the surface to the saddle, in eV", "methods_and_checks": [{"for": ["bare Al(111)", "bare Ir(111)", "bare Mo(110)", "bare Pt(111)", "bare Ru(0001)", "bare Ta(110)", "bare W(110)"], "about": "Plane-wave PAW DFT on slabs in the DFT code, with no zero-point terms. A learned potential proposed the structures, r²SCAN+rVV10 converged them, and any other method is a single point on those. Too few measurements were found to check this sort of step. Against the barrier to H₂'s desorption from Cu(111), derived from experiments, r²SCAN+rVV10 was 0.10 eV too high (11% of its size). On the same structures the error was 0.01 eV (1%) in rev-vdW-DF2, 0.01 eV (1%) in RPBE. RPBE has no dispersion term, so can put a state that dispersion binds, as it does a large adsorbed molecule, far too high. The methods' agreement is therefore also counted without it."}, {"for": ["bare Co(0001)", "bare Rh(111)"], "about": "Plane-wave PAW DFT on slabs in the DFT code, with no zero-point terms. A learned potential proposed the structures, r²SCAN+rVV10 converged them, and any other method is a single point on those. Too few measurements were found to check this sort of step. Against the barrier to H₂'s desorption from Cu(111), derived from experiments, r²SCAN+rVV10 was 0.10 eV too high (11% of its size). On the same structures the error was 0.01 eV (1%) in rev-vdW-DF2, 0.01 eV (1%) in RPBE. The methods' agreement is therefore also counted without them."}], "members": [{"member": "bare Al(111)", "r²SCAN+rVV10": 1.14, "rev-vdW-DF2": 1.07, "RPBE": 0.84}, {"member": "bare Co(0001)", "r²SCAN+rVV10": 1.63, "rev-vdW-DF2": 1.54, "RPBE": 1.43}, {"member": "bare Ir(111)", "r²SCAN+rVV10": 0.5, "rev-vdW-DF2": 0.43, "RPBE": 0.43}, {"member": "bare Mo(110)", "r²SCAN+rVV10": 1.95, "rev-vdW-DF2": 1.82, "RPBE": 1.69}, {"member": "bare Pt(111)", "note": "Its own record lists a doubt.", "r²SCAN+rVV10": 0.31, "rev-vdW-DF2": 0.22, "RPBE": 0.23}, {"member": "bare Rh(111)", "note": "Its own record lists a doubt.", "r²SCAN+rVV10": 1.09, "rev-vdW-DF2": 0.96, "RPBE": 0.84}, {"member": "bare Ru(0001)", "r²SCAN+rVV10": 1.56, "rev-vdW-DF2": 1.42, "RPBE": 1.3}, {"member": "bare Ta(110)", "r²SCAN+rVV10": 2.7, "rev-vdW-DF2": 2.45, "RPBE": 2.34}, {"member": "bare W(110)", "r²SCAN+rVV10": 1.96, "rev-vdW-DF2": 1.78, "RPBE": 1.65}], "agreement": {"margin": 0.03, "rev-vdW-DF2 against r²SCAN+rVV10": {"on_each_member's_sign": {"agree": 9, "disagree": 0}, "on_each_pair's_order": {"agree": 35, "disagree": 0, "too_close_to_tell": 1}, "mean_difference": -0.128, "mean_absolute_difference_as_percent_of_the_mean_size": 9.0, "mean_absolute_difference_in_changes_between_members_as_percent_of_their_mean_size": 7.4}, "RPBE against r²SCAN+rVV10": {"on_each_member's_sign": {"agree": 9, "disagree": 0}, "on_each_pair's_order": {"agree": 34, "disagree": 0, "too_close_to_tell": 2}, "mean_difference": -0.232, "mean_absolute_difference_as_percent_of_the_mean_size": 16.3, "mean_absolute_difference_in_changes_between_members_as_percent_of_their_mean_size": 12.8}}}, {"quantity": "the largest rise on the whole way from the reactants to the products, any desorption included, in eV", "methods_and_checks": [{"for": ["bare Al(111)", "bare Ir(111)", "bare Mo(110)", "bare Pt(111)", "bare Ru(0001)", "bare Ta(110)", "bare W(110)"], "about": "Plane-wave PAW DFT on slabs in the DFT code, with no zero-point terms. A learned potential proposed the structures, r²SCAN+rVV10 converged them, and any other method is a single point on those. Too few measurements were found to check this sort of step. Against the barrier to H₂'s desorption from Cu(111), derived from experiments, r²SCAN+rVV10 was 0.10 eV too high (11% of its size). On the same structures the error was 0.01 eV (1%) in rev-vdW-DF2, 0.01 eV (1%) in RPBE. RPBE has no dispersion term, so can put a state that dispersion binds, as it does a large adsorbed molecule, far too high. The methods' agreement is therefore also counted without it."}, {"for": ["bare Co(0001)", "bare Rh(111)"], "about": "Plane-wave PAW DFT on slabs in the DFT code, with no zero-point terms. A learned potential proposed the structures, r²SCAN+rVV10 converged them, and any other method is a single point on those. Too few measurements were found to check this sort of step. Against the barrier to H₂'s desorption from Cu(111), derived from experiments, r²SCAN+rVV10 was 0.10 eV too high (11% of its size). On the same structures the error was 0.01 eV (1%) in rev-vdW-DF2, 0.01 eV (1%) in RPBE. The methods' agreement is therefore also counted without them."}], "members": [{"member": "bare Al(111)", "r²SCAN+rVV10": 1.14, "rev-vdW-DF2": 1.07, "RPBE": 0.84}, {"member": "bare Co(0001)", "r²SCAN+rVV10": 1.7, "rev-vdW-DF2": 1.54, "RPBE": 1.43}, {"member": "bare Ir(111)", "r²SCAN+rVV10": 0.84, "rev-vdW-DF2": 0.65, "RPBE": 0.43}, {"member": "bare Mo(110)", "r²SCAN+rVV10": 2.67, "rev-vdW-DF2": 2.42, "RPBE": 1.69}, {"member": "bare Pt(111)", "note": "Its own record lists a doubt.", "r²SCAN+rVV10": 0.7, "rev-vdW-DF2": 0.53, "RPBE": 0.23}, {"member": "bare Rh(111)", "note": "Its own record lists a doubt.", "r²SCAN+rVV10": 1.09, "rev-vdW-DF2": 0.96, "RPBE": 0.84}, {"member": "bare Ru(0001)", "r²SCAN+rVV10": 1.65, "rev-vdW-DF2": 1.42, "RPBE": 1.3}, {"member": "bare Ta(110)", "r²SCAN+rVV10": 3.77, "rev-vdW-DF2": 3.27, "RPBE": 2.46}, {"member": "bare W(110)", "r²SCAN+rVV10": 2.69, "rev-vdW-DF2": 2.35, "RPBE": 1.65}], "agreement": {"margin": 0.03, "rev-vdW-DF2 against r²SCAN+rVV10": {"on_each_member's_sign": {"agree": 9, "disagree": 0}, "on_each_pair's_order": {"agree": 35, "disagree": 0, "too_close_to_tell": 1}, "mean_difference": -0.227, "mean_absolute_difference_as_percent_of_the_mean_size": 12.6, "mean_absolute_difference_in_changes_between_members_as_percent_of_their_mean_size": 12.0}, "RPBE against r²SCAN+rVV10": {"on_each_member's_sign": {"agree": 9, "disagree": 0}, "on_each_pair's_order": {"agree": 34, "disagree": 0, "too_close_to_tell": 2}, "mean_difference": -0.598, "mean_absolute_difference_as_percent_of_the_mean_size": 33.1, "mean_absolute_difference_in_changes_between_members_as_percent_of_their_mean_size": 37.3}}}, {"quantity": "the reaction energy, in eV", "methods_and_checks": [{"for": ["bare Al(111)", "bare Ir(111)", "bare Mo(110)", "bare Pt(111)", "bare Ru(0001)", "bare Ta(110)", "bare W(110)"], "about": "Plane-wave PAW DFT on slabs in the DFT code, with no zero-point terms. A learned potential proposed the structures, r²SCAN+rVV10 converged them, and any other method is a single point on those. Too few measurements were found to check this sort of step. Against the barrier to H₂'s desorption from Cu(111), derived from experiments, r²SCAN+rVV10 was 0.10 eV too high (11% of its size). On the same structures the error was 0.01 eV (1%) in rev-vdW-DF2, 0.01 eV (1%) in RPBE. RPBE has no dispersion term, so can put a state that dispersion binds, as it does a large adsorbed molecule, far too high. The methods' agreement is therefore also counted without it."}, {"for": ["bare Co(0001)", "bare Rh(111)"], "about": "Plane-wave PAW DFT on slabs in the DFT code, with no zero-point terms. A learned potential proposed the structures, r²SCAN+rVV10 converged them, and any other method is a single point on those. Too few measurements were found to check this sort of step. Against the barrier to H₂'s desorption from Cu(111), derived from experiments, r²SCAN+rVV10 was 0.10 eV too high (11% of its size). On the same structures the error was 0.01 eV (1%) in rev-vdW-DF2, 0.01 eV (1%) in RPBE. The methods' agreement is therefore also counted without them."}], "members": [{"member": "bare Al(111)", "r²SCAN+rVV10": 1.05, "rev-vdW-DF2": 1.0, "RPBE": 0.18}, {"member": "bare Co(0001)", "r²SCAN+rVV10": 1.67, "rev-vdW-DF2": 1.31, "RPBE": 0.46}, {"member": "bare Ir(111)", "r²SCAN+rVV10": 0.5, "rev-vdW-DF2": 0.3, "RPBE": -0.49}, {"member": "bare Mo(110)", "r²SCAN+rVV10": 2.67, "rev-vdW-DF2": 2.42, "RPBE": 1.55}, {"member": "bare Pt(111)", "note": "Its own record lists a doubt.", "r²SCAN+rVV10": 0.18, "rev-vdW-DF2": -0.05, "RPBE": -0.79}, {"member": "bare Rh(111)", "note": "Its own record lists a doubt.", "r²SCAN+rVV10": 1.02, "rev-vdW-DF2": 0.78, "RPBE": -0.13}, {"member": "bare Ru(0001)", "r²SCAN+rVV10": 1.65, "rev-vdW-DF2": 1.42, "RPBE": 0.54}, {"member": "bare Ta(110)", "r²SCAN+rVV10": 3.77, "rev-vdW-DF2": 3.27, "RPBE": 2.46}, {"member": "bare W(110)", "r²SCAN+rVV10": 2.69, "rev-vdW-DF2": 2.35, "RPBE": 1.49}], "agreement": {"margin": 0.03, "rev-vdW-DF2 against r²SCAN+rVV10": {"on_each_member's_sign": {"agree": 8, "disagree": 1}, "on_each_pair's_order": {"agree": 33, "disagree": 0, "too_close_to_tell": 3}, "mean_difference": -0.267, "mean_absolute_difference_as_percent_of_the_mean_size": 15.8, "mean_absolute_difference_in_changes_between_members_as_percent_of_their_mean_size": 10.1}, "RPBE against r²SCAN+rVV10": {"on_each_member's_sign": {"agree": 6, "disagree": 3}, "on_each_pair's_order": {"agree": 33, "disagree": 0, "too_close_to_tell": 3}, "mean_difference": -1.1, "mean_absolute_difference_as_percent_of_the_mean_size": 65.3, "mean_absolute_difference_in_changes_between_members_as_percent_of_their_mean_size": 11.8}}}]}